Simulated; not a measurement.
{"material": "amorphous Al₅₁Si₂₉B₂₀ oxynitride with 11% N", "family": "silicate glasses and oxynitrides", "design": {"base": "Al", "second": "B", "second_percent": 20, "third": "Si", "third_percent": 29, "fourth": null, "fourth_percent": 0, "nitrogen": 11}, "nominal_atomic_percent": {"Al": 19.93, "B": 7.81, "N": 6.7, "O": 54.22, "Si": 11.33}, "method": "One cell of this glass, which learned potentials quenched from the melt and DFT then relaxed. One cell's values scatter about the glass's. Springs kept the hot anions from pairing. So fast a quench leaves more disorder than a real glass has, and the composition may really crystallise or unmix. VASP then calculated the cells in r²SCAN+rVV10 at one k-point, without spin. A cell counts as relaxed if no force is over 0.15 eV/Å. A learned potential proposes how the ions follow a strain or a field, and directions in which it slides are pinned. That can leave one cell's modulus a fifth too high. The moduli are Voigt's averages, an upper bound. Neighbours are counted within 1.32 times the cation's usual distance to its three nearest anions, and their means are over the cations. The mean bond length averages each kind of bond's median. The formation energy is from the elements' crystals and molecules, whose runs had their own cutoff and k-meshes, with no correction. The electrons' responses are plain r²SCAN's. The spectrum is of independent electrons on a finer mesh, with the empty bands raised by HSE06's shift. Tauc's line is fitted where α is 30,000 to 200,000 per cm, and no gap is given where it ends well below the cells' lowest transitions. The index is at 633 nm, from ε∞ in a finite field, with that spectrum's dispersion.", "check_against_measurements": {"summary": "Against measurements on dense films and bulk glasses of oxides and oxynitrides, this method's mean error, and its root-mean-square error in a change, were: density 1% low and 5% (45 cases); Young's modulus 18% low and 21% (29 cases); index 1% high and 3% (34 cases); dielectric constant κ 3% low and 37% (76 cases); Tauc gap 13% low and 23% (31 cases, and 1 with no value). Over amorphous materials of all sorts, they were 1% high and 2% for 50 bond lengths, and 1% high and 13% for 53 coordination numbers. No formation energy or thermal conductivity was compared.", "properties": {"density": {"bar": "met", "least_change_taken_as_resolved": "12%"}, "Young's modulus": {"bar": "missed, with an error in a change of 21% (23% among films), against a bar of 11% and 64% for predicting no change", "least_change_taken_as_resolved": "26%"}, "refractive index": {"bar": "missed, with an error in a change of 4.1% among films, against a bar of 3.5% and 19% for predicting no change", "least_change_taken_as_resolved": "7%"}, "dielectric constant κ": {"bar": "missed, with an error in a change of 37% (45% among films), against a bar of 15% and 90% for predicting no change", "least_change_taken_as_resolved": "57%"}, "Tauc gap": {"bar": "missed, with an error in a change of 23%, against a bar of 9% and 39% for predicting no change", "least_change_taken_as_resolved": "26%"}, "mean bond length": {"bar": "missed, with an error in a change of 2.7% among films, against a bar of 2% and 22% for predicting no change", "least_change_taken_as_resolved": "4%"}, "mean coordination number": {"bar": "missed, with an error in a change of 13% (15% among films), against a bar of 10% and 69% for predicting no change", "least_change_taken_as_resolved": "17%"}}}, "caution": "Some of these results are doubtful; see the notes after them.", "atoms_in_the_cell": {"Al": 21, "B": 8, "N": 7, "O": 57, "Si": 12}, "density_g_per_cm3": 2.378, "youngs_modulus_gpa": 78.534, "mean_coordination": 3.902, "mean_bond_length_angstrom": 1.69, "formation_energy_ev_per_atom": -2.726, "static_dielectric_constant": 5.672, "refractive_index": 1.564, "tauc_gap_ev": 5.788, "bulk_modulus_gpa": 56.664, "shear_modulus_gpa": 30.943, "electronic_dielectric_constant": 2.41, "hse06_gap_between_levels_at_gamma_ev": 4.857, "failures": [], "structure_from_the_learned_potential": {"cubic_cell_side_angstrom": 11.219, "positions_angstrom": {"Al": [[8.423, 0.425, 5.508], [3.47, 8.656, 1.946], [6.841, 9.779, 7.017], [8.32, 3.379, 9.747], [4.08, 7.231, 10.973], [9.954, 9.072, 2.554], [10.471, 7.606, 9.055], [5.916, 9.439, 1.555], [2.892, 11.198, 9.967], [1.907, 2.236, 8.337], [4.488, 2.559, 8.972], [9.685, 4.673, 7.64], [0.923, 7.409, 0.772], [0.007, 0.213, 6.984], [6.05, 2.788, 0.889], [5.987, 10.53, 9.95], [7.638, 6.806, 6.4], [9.794, 4.804, 4.883], [0.276, 2.344, 5.479], [6.859, 4.226, 6.962], [8.52, 3.571, 1.758]], "B": [[2.521, 4.837, 8.637], [0.474, 5.717, 9.664], [0.01, 3.295, 9.813], [0.702, 2.249, 2.704], [4.383, 4.382, 0.116], [8.043, 8.713, 8.78], [0.847, 5.785, 3.178], [2.826, 2.379, 3.61]], "N": [[1.402, 2.489, 3.98], [3.094, 3.704, 8.327], [6.621, 3.318, 2.71], [0.693, 2.072, 9.701], [0.507, 4.491, 10.516], [8.844, 5.549, 6.226], [6.714, 7.549, 5.009]], "O": [[2.911, 8.444, 3.521], [5.341, 5.449, 3.85], [7.796, 8.182, 7.5], [8.105, 1.822, 9.044], [0.03, 1.101, 2.47], [5.901, 2.828, 7.811], [6.625, 10.085, 0.197], [9.384, 10.604, 2.184], [1.788, 5.852, 8.885], [3.871, 5.509, 10.913], [4.55, 7.591, 9.337], [10.405, 0.356, 11.187], [7.499, 3.536, 0.119], [0.061, 8.421, 1.79], [0.866, 5.801, 1.689], [3.199, 1.282, 2.856], [10.935, 5.514, 3.786], [1.28, 10.66, 9.761], [8.954, 1.924, 1.51], [6.027, 5.745, 6.554], [10.613, 5.863, 8.639], [2.047, 6.051, 3.74], [7.245, 9.856, 8.856], [4.682, 4.135, 1.466], [1.5, 7.734, 5.709], [0.291, 7.004, 10.41], [7.808, 1.277, 4.182], [8.959, 8.248, 9.604], [3.948, 6.935, 5.42], [5.39, 1.255, 1.242], [10.384, 0.097, 8.48], [7.914, 4.463, 8.384], [9.025, 8.297, 3.754], [0.737, 3.218, 1.714], [7.192, 0.476, 6.944], [10.008, 3.505, 9.153], [2.671, 8.774, 7.836], [7.8, 9.928, 5.435], [6.961, 3.349, 5.485], [1.094, 1.684, 6.893], [4.864, 3.3, 10.593], [3.023, 0.612, 0.328], [3.282, 1.243, 8.795], [4.964, 7.934, 1.175], [6.729, 9.404, 3.026], [4.28, 10.239, 1.935], [5.188, 9.318, 7.254], [10.619, 3.747, 6.123], [4.234, 10.033, 9.622], [2.583, 7.943, 0.569], [10.133, 0.908, 5.732], [9.741, 4.658, 1.165], [5.74, 0.914, 9.261], [8.928, 3.703, 3.699], [0.034, 8.416, 7.814], [3.844, 3.32, 3.835], [1.026, 10.236, 6.318]], "Si": [[7.542, 2.839, 4.094], [7.545, 8.762, 4.209], [4.159, 8.846, 8.4], [0.094, 4.477, 0.944], [2.591, 7.321, 4.615], [5.098, 4.058, 3.089], [6.836, 1.478, 8.196], [1.306, 8.794, 6.935], [0.02, 0.475, 9.809], [5.449, 6.448, 5.129], [9.97, 0.704, 1.493], [3.968, 0.618, 1.597]]}}, "structure_relaxed_by_dft": {"cubic_cell_side_angstrom": 11.178, "positions_angstrom": {"Al": [[8.393, 0.429, 5.484], [3.463, 8.625, 1.94], [6.819, 9.755, 6.987], [8.29, 3.391, 9.728], [4.08, 7.212, 10.928], [9.923, 9.027, 2.557], [10.429, 7.578, 9.036], [5.903, 9.419, 1.557], [2.869, 11.148, 9.919], [1.912, 2.235, 8.293], [4.471, 2.535, 8.944], [9.65, 4.658, 7.602], [0.933, 7.386, 0.777], [0.01, 0.207, 6.937], [6.022, 2.792, 0.892], [5.963, 10.504, 9.928], [7.611, 6.793, 6.391], [9.758, 4.791, 4.862], [0.266, 2.337, 5.457], [6.836, 4.208, 6.941], [8.499, 3.574, 1.742]], "B": [[2.533, 4.842, 8.603], [0.488, 5.701, 9.621], [0.021, 3.273, 9.775], [0.688, 2.214, 2.69], [4.345, 4.366, 0.118], [8.02, 8.702, 8.766], [0.854, 5.749, 3.168], [2.801, 2.386, 3.602]], "N": [[1.378, 2.483, 3.963], [3.091, 3.696, 8.299], [6.586, 3.308, 2.708], [0.696, 2.048, 9.66], [0.546, 4.468, 10.463], [8.811, 5.539, 6.198], [6.673, 7.544, 5.012]], "O": [[2.903, 8.391, 3.511], [5.316, 5.453, 3.836], [7.773, 8.165, 7.487], [8.074, 1.82, 9.049], [0.007, 1.068, 2.461], [5.882, 2.829, 7.79], [6.626, 10.049, 0.201], [9.317, 10.537, 2.16], [1.792, 5.859, 8.835], [3.835, 5.494, 10.87], [4.557, 7.553, 9.289], [10.354, 0.332, 11.134], [7.462, 3.557, 0.13], [0.096, 8.396, 1.823], [0.89, 5.775, 1.677], [3.176, 1.304, 2.828], [10.89, 5.501, 3.761], [1.264, 10.595, 9.707], [8.91, 1.92, 1.481], [6.005, 5.724, 6.545], [10.579, 5.844, 8.603], [2.055, 5.988, 3.745], [7.219, 9.847, 8.827], [4.649, 4.126, 1.471], [1.461, 7.678, 5.686], [0.289, 6.985, 10.384], [7.782, 1.255, 4.141], [8.925, 8.225, 9.601], [3.917, 6.902, 5.442], [5.379, 1.246, 1.229], [10.326, 0.086, 8.422], [7.891, 4.453, 8.354], [8.992, 8.247, 3.745], [0.739, 3.169, 1.683], [7.177, 0.489, 6.919], [9.976, 3.493, 9.13], [2.652, 8.728, 7.804], [7.796, 9.895, 5.426], [6.953, 3.316, 5.476], [1.097, 1.671, 6.859], [4.84, 3.282, 10.563], [3.005, 0.616, 0.312], [3.269, 1.219, 8.739], [4.963, 7.907, 1.172], [6.692, 9.4, 3.039], [4.261, 10.206, 1.931], [5.165, 9.3, 7.214], [10.575, 3.733, 6.109], [4.221, 9.991, 9.591], [2.585, 7.923, 0.554], [10.099, 0.918, 5.69], [9.727, 4.641, 1.136], [5.71, 0.92, 9.232], [8.901, 3.688, 3.671], [0.009, 8.395, 7.784], [3.823, 3.319, 3.849], [1.028, 10.193, 6.266]], "Si": [[7.517, 2.819, 4.072], [7.517, 8.738, 4.203], [4.144, 8.81, 8.36], [0.125, 4.449, 0.928], [2.575, 7.274, 4.61], [5.072, 4.051, 3.092], [6.818, 1.483, 8.178], [1.287, 8.752, 6.903], [0.004, 0.454, 9.754], [5.421, 6.435, 5.131], [9.908, 0.684, 1.478], [3.949, 0.622, 1.584]]}}, "notes_on_the_results": {"known_limit": "Over the 6 cells of amorphous Al₅₁Si₂₉B₂₀ oxynitride with 11% N, 4 of the 48 B atoms have only two neighbours. The learned potential's fast quench often leaves such atoms, so boron's coordination here, and the properties that depend on it, needn't be a real glass's."}, "run_times": ["melt and quench on the learned potential PET-MAD-S 1.6 (with VASP's single points, to correct its pressure), 6 runs (97 to 105 atoms): 6,130 to 7,881 s each on 4 vCPUs (AMD EPYC).", "r²SCAN+rVV10 relaxation in VASP, 6 runs (97 to 105 atoms): 225 to 916 s each on 16 vCPUs (AMD EPYC, Intel Xeon).", "r²SCAN response to a field in VASP, 4 runs (97 to 105 atoms): 959 to 2,254 s each on 16 vCPUs (AMD EPYC).", "r²SCAN+rVV10 force constants in VASP, 4 runs (97 to 105 atoms): 491 to 636 s each on 16 vCPUs (AMD EPYC).", "r²SCAN+rVV10 elastic constants in VASP, 6 runs (97 to 105 atoms): 550 to 866 s each on 16 vCPUs (AMD EPYC, Intel Xeon).", "HSE06 levels in VASP, 4 runs (97 to 105 atoms): 87 to 181 s each on 16 vCPUs (AMD EPYC, Intel Xeon).", "r²SCAN optical spectrum in VASP, 4 runs (97 to 105 atoms): 346 to 595 s each on 16 vCPUs (AMD EPYC, Intel Xeon)."]}